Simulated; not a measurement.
{"formula": "AgPdTe", "space_group": "P4/nmm", "property": "band gap", "method": {"name": "HSE06, without phonons or spin–orbit coupling, but for the values that name the coupling", "program": "dft", "known_error": "In our tests HSE06 closed several narrow gaps, of up to 0.3 eV, and an optical one of 0.75 eV. A zero can also be false where the real crystal has a lower symmetry."}, "notes": ["The calculation keeps the crystal's symmetry, so it could miss a gap that needs orbitals or charges to order, or atoms to pair."], "structure": {"origin_choice": 2, "cell": {"a": 4.409, "c": 6.372}, "sites": [["Ag", "2c", 0.25, 0.25, 0.289], ["Pd", "2a", 0.75, 0.25, 0], ["Te", "2c", 0.25, 0.25, 0.7345]], "relaxed_in": "r²SCAN", "starting_structure": "a calculated one from the Alexandria database"}, "values": {"band_gap_eV": 0.0, "band_gap_with_spin_orbit_eV": 0.0}, "ground_state": {"method": "r²SCAN", "program": "dft", "energy_above_hull_meV_per_atom": 62, "band_gap_eV": 0.0, "band_gap_with_spin_orbit_eV": 0.0, "magnetic_order": "none"}, "notes_on_the_results": {"notes": ["When HSE06 is made self-consistent with spin–orbit coupling, there is still no gap."]}, "run_times": {"this_property": ["HSE06 single point with band energies (6 atoms, 108 k-points, bands at 7 k-points): 25 s on 16 vCPUs (AMD EPYC).", "HSE06 single point (6 atoms, 108 k-points): 10 s on 16 vCPUs (AMD EPYC).", "r²SCAN+SOC single point with band energies (6 atoms, 216 k-points, with a search for the band edges over many further k-points): 11 s on 16 vCPUs (AMD EPYC).", "HSE06+SOC single point (6 atoms, 108 k-points): 67 s on 16 vCPUs (AMD EPYC).", "Together these used 30 vCPU-minutes."]}}